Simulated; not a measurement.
{"formula": "BAs", "space_group": "F-43m", "property": "an insulator's band gap by Slater's half-occupation idea, a semilocal stand-in for GW", "method": {"name": "the DFT-1/2 method, starting from the crystal as relaxed in r²SCAN", "program": "VASP 6.6.1; Quantum ESPRESSO 7.5 for the free atoms' tabulated potentials", "run_in": "PBEsol-1/2", "in_general": "Ferreira, Marques and Teles's method (2008) adds to PBEsol the change in an atom's potential on losing half an electron, cut off to give the widest gap. It is self-consistent, without spin–orbit coupling. Against Tran and Blaha's measured gaps (2017), ours average 0.3 eV too wide for 32 semiconductors (at worst 1.0), and too narrow for five wide-gap oxides (0.5), seven wide-gap halides (1.0), and copper(I) oxide and halides (0.9). Quantum ESPRESSO's atomic code gives that change in the potential, and VASP the levels. Our own scripts trim the change, add it to the PAW data, choose the shells and radii, and find the band edges.", "caveats": ["Its base functional and its rule for d shells were kept here partly because the alternatives overshot measured gaps further, and this crystal may have been among those compared."]}, "structure": {"cell": {"a": 4.784}, "sites": [["B", "4a", 0, 0, 0], ["As", "4c", 0.25, 0.25, 0.25]], "relaxed_in": "r²SCAN", "starting_structure": "a measured one from the Crystallography Open Database"}, "values": {"band_gap_in_PBEsol-1/2_in_eV": 1.92, "excess_of_the_least_direct_gap_over_the_band_gap_in_PBEsol-1/2_in_eV": 1.75}, "notes_on_the_results": {"notes": ["Band gap in PBEsol-1/2, by VASP, on the structure that r²SCAN gave: 1.92 eV, indirect, from Γ to a point near k = (0.78, 0, 0). The least direct gap is 3.67 eV, at Γ. Here k is in the reciprocal axes of the conventional cell.", "In plain PBEsol, the valence top's projection on the atoms' orbitals is 49% As p, 40% B p and 10% As d. A quarter of an electron was taken from each of As 4p and B 2p, since their atoms are bonded to corrected atoms and share the hole with them.", "The radii were scanned on a coarser k-mesh, where plain PBEsol gives a gap of 1.08 eV. With As 4p's potential cut off at 1.47, 1.72 and 2.01 Å, the gap is 1.84, 1.91 and 1.84 eV, against 1.53 without it, so 1.71 Å was taken, at the peak of a curve through those. With B 2p's potential cut off at 1.49, 1.74 and 2.03 Å, the gap is 1.85, 1.91 and 1.85 eV, against 1.52 without it, so 1.74 Å was taken.", "With the correction, the projection is 50% As p, 39% B p and 10% As d at the valence top, and 31% As d, 22% B p, 16% B s, 16% As p and 14% As s at the conduction bottom.", "Band gap in r²SCAN itself, by our DFT code in the ground state: 1.38 eV, indirect, from Γ to a point near k = (0.78, 0, 0)."]}, "run_times": {"this_calculation": ["VASP, PBEsol-1/2 ground state and band-edge search, with the coarser runs that choose the correction (2 atoms, 7×7×7 k-mesh): 40 s on 16 vCPUs (AMD EPYC)."]}}